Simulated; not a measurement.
{"formula": "Mg4TeSe2S", "space_group": "P-4m2", "property": "piezoelectric response", "method": {"name": "r²SCAN+rVV10, from the Berry phases and stresses of strained cells, the Born charges and the vibrations at Γ, at 0 K, with the response to a field in r²SCAN", "program": "dft", "known_error": "In our tests of r²SCAN on three crystals like wurtzite, d₃₃ was 2 to 20% from the measured one, and a soft crystal's coefficients, or those whose electrons' and atoms' parts largely cancel, can be much further off."}, "notes": ["The coefficients are the independent ones of one domain, in Voigt's notation, with x along a and y in the plane of a and b. e is for a held strain, and d for a free crystal.", "The values leave out spin–orbit coupling.", "The remaining notes are on the crystal's structure and ground state.", "The gap in r²SCAN+rVV10 is typically 20 to 30% too narrow, by our tests."], "structure": {"cell": {"a": 4.259, "c": 11.794}, "sites": [["Mg", "2g", 0, 0.5, 0.1467], ["Mg", "2g", 0, 0.5, 0.6077], ["Te", "1a", 0, 0, 0], ["Se", "2f", 0.5, 0.5, 0.2702], ["S", "1d", 0, 0, 0.5]], "relaxed_in": "r²SCAN+rVV10", "starting_structure": "a calculated one, made by putting other elements into a structure from the Materials Project or the Crystallography Open Database and relaxing it with the learned potential PET-OMat"}, "values": {"largest_longitudinal_e_C_per_m2": 0.28, "largest_longitudinal_d_pC_per_N": 6.0, "largest_shear_d_pC_per_N": 11.1, "size_of_hydrostatic_d_pC_per_N": 0.0, "largest_longitudinal_g_mV_m_per_N": 94.6, "largest_thickness_coupling_k2_percent": 1.6, "largest_shear_thickness_coupling_k2_percent": 4.2, "largest_clamped_film_e31f_C_per_m2": 0.27, "largest_harvesting_figure_GPa": 1.2, "e_C_per_m2": {"e15": 0.23, "e31": 0.27}, "d_pC_per_N": {"d15": 9.9, "d31": 5.6}, "elastic_constants_GPa": {"C11": 78.2, "C12": 29.6, "C13": 43.6, "C33": 56.2, "C44": 23.3, "C66": 11.5}}, "ground_state": {"method": "r²SCAN+rVV10", "program": "dft", "energy_above_hull_meV_per_atom": 48, "magnetic_order": "none"}, "notes_on_the_results": {"notes": ["The longitudinal e is largest in size along (x, y, z) = (0.82, 0.00, 0.58), at +0.28 C/m². Of that, −0.48 comes from the electrons with the atoms held, and +0.76 from the atoms' shifts.", "A plate's most nearly longitudinal thickness vibration has a coupling k² of up to 1.6%, with the plate's normal along (x, y, z) = (0.81, 0.00, 0.59). Along it, the static permittivity with the cell held is 6.8, and the stiffness against stretching is 81 GPa. A shear thickness vibration's k² is up to 4.2%, with the normal along (x, y, z) = (0.50, 0.50, 0.71). Its motion is along (x, y, z) = (0.71, −0.71, 0.00), with an e of 0.25 C/m² in size and a stiffness at zero field of 23.8 GPa. The static permittivity along that normal is 6.9.", "In a film that its substrate holds in the plane, the transverse coefficient e₃₁,f, which is the charge on its faces for a stretch in the plane, is up to 0.27 C/m² in size, with the film's normal along (x, y, z) = (0.82, 0.00, 0.58). With that normal, e₃₁,f is −0.27 C/m² for a stretch along (x, y, z) = (0.00, 1.00, 0.00), against −0.25 for one across that. Of the −0.27, +0.45 comes from the electrons with the atoms held, and −0.72 from the atoms' shifts, to which the vibration at 275 cm⁻¹ (76% Mg and 10% S, by kinetic energy) gives −0.38. The harvesting figure e₃₁,f²/ε is up to 1.2 GPa, with the normal along (x, y, z) = (0.82, 0.00, 0.58), where the film's relative permittivity is 6.9.", "In size, the largest longitudinal d is 6.0 pC/N, along (x, y, z) = (0.82, 0.00, 0.58). The largest voltage coefficient g of a plate with electrodes on its faces, which is d over the free crystal's permittivity, both along its normal, is 94.6 mV m/N, along (x, y, z) = (0.82, 0.00, 0.57). The largest shear coefficient of any cut is 11.1 pC/N in size, with the field along c, and the shear in the plane normal to the field. The crystal isn't polar, so an equal pressure on all sides gives no polarisation."]}, "run_times": {"this_property": ["r²SCAN+rVV10 finite-difference Γ-point phonons with their ground state (8 atoms, 100 k-points): 56 s on 16 vCPUs (AMD EPYC).", "r²SCAN DFPT permittivity and Born charges with their ground state (8 atoms, 100 k-points, further k-points of its own for the field's response): 27 s on 16 vCPUs (AMD EPYC).", "r²SCAN+rVV10 single point with Berry-phase polarisation, 5 runs (8 atoms, 108 k-points): 40 to 72 s each on 4 vCPUs (AMD EPYC), summing to 4.6 min.", "Together these used 40 vCPU-minutes."]}}